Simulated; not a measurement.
{"formula": "LaGaOS2", "space_group": "Pca2_1", "property": "spin–orbit splittings at the band edges", "method": {"name": "r²SCAN with spin–orbit coupling", "program": "dft", "known_error": "In our tests on 11 semiconductors with no atom heavier than tellurium, r²SCAN's split-off energies were typically 5% under the measured ones (in Carrier and Wei, arXiv:cond-mat/0403409), while its gaps are usually too narrow, and its spin splittings have had only one test against measurement (Sakano et al., arXiv:1205.3005)."}, "notes": ["The bands, and so the gap, were made self-consistent with spin–orbit coupling, with no atom moved.", "The remaining notes are on the crystal's structure and ground state.", "The gap in r²SCAN is typically 20 to 30% too narrow, by our tests."], "caution": "The crystal's structure or ground state is in some doubt; see the notes after the results.", "structure": {"cell": {"a": 5.909, "b": 11.695, "c": 5.845}, "sites": [["La", "4a", 0.0011, 0.103, 0], ["Ga", "4a", 0.0758, 0.4009, 0.4155], ["O", "4a", 0.2495, 0.9991, 0.2479], ["S", "4a", 0.0091, 0.7745, 0.0024], ["S", "4a", 0.048, 0.4197, 0.0204]], "relaxed_in": "r²SCAN", "starting_structure": "a guess, made by putting other elements into another crystal's structure, and relaxing or resizing it with learned potentials"}, "values": {"r²SCAN_gap_without_the_coupling_eV": 2.88, "r²SCAN_gap_with_the_coupling_eV": 2.84, "valence_top_at": "Γ", "conduction_bottom_at": "Γ", "valence_spin_splitting_meV": 0, "valence_spin_splitting_coefficient_α_eV_Å": "under 0.05", "conduction_spin_splitting_meV": 0, "conduction_spin_splitting_coefficient_α_eV_Å": "under 0.05"}, "measured": ["Measured on LaGaS2O (Pbcm): band gap 3.0 eV (diffuse reflectance)."], "ground_state": {"method": "r²SCAN", "program": "dft", "energy_above_hull_meV_per_atom": 0, "magnetic_order": "none"}, "notes_on_the_results": {"notes": ["Without the coupling, neither edge is a threefold level that lies clear of the other bands, so no split-off energy is given.", "Spins at the valence edge: the band's two branches lie within 1 meV of each other. Near Γ they have no splitting that is linear in k, or one with a coefficient under 0.05 eV Å. The fit gives about 0.010, which is too small to be resolved here.", "Spins at the conduction edge: the band's two branches lie within 1 meV of each other. Near Γ they have no splitting that is linear in k, or one with a coefficient under 0.05 eV Å. The fit gives about 0.012, which is too small to be resolved here.", "The remaining notes are on the crystal's structure and ground state.", "Learned potentials relaxed some other structures of this formula and put them higher, and DFT didn't calculate them, so one may still be lower."]}, "run_times": {"this_property": ["r²SCAN+SOC single point with band energies (20 atoms, 24 k-points, with a search for the band edges over many further k-points): 2.9 min on 16 vCPUs (AMD EPYC)."]}}